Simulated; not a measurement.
{"step": "SiI3CH3* → SiI2CH3* + I*", "face": "Ti₅Si₃(0001)", "about": "Part of a network of reactions for the thermal atomic layer deposition of Ti5Si3 on itself. The slab was cut from the crystal at rev-vdW-DF2's lattice (a = 7.444, c = 5.105 Å), and is 7.7 Å thick, with its lowest 53% of atoms held and Si and Ti outermost. In rev-vdW-DF2 it had the lowest surface energy of 13 endings of 3 low-index faces that aren't polar, each in its smallest cell, at chemical potentials midway between those of the film's equilibria with its two neighbouring solids. It's a magnet in rev-vdW-DF2, with up to 0.3 μB on an atom, and the learned potentials that proposed its structures take no spin. In rev-vdW-DF2's tests of this slab with Cl, CO and an adatom, a finer k-mesh than the energies' moved an energy of adsorption by up to 0.005 eV (0.2%), and more held layers by 0.08 eV (3.8%), where the percentages are of those energies' mean size. The moments lie in the slab's held underside, and the calculated crystal has none. They vary by a few μB a cell with the method and the k-mesh, at little cost in energy. r²SCAN+rVV10 would make the clean slab a stronger magnet, and 10 meV an atom lower than without spin, but that state isn't used.", "method": "Plane-wave PAW DFT in our DFT code. rev-vdW-DF2 made the structures and vibrations, from starts that learned potentials proposed, and r²SCAN+rVV10, optB88-vdW and RPBE are single points on those structures. optB88-vdW is close kin to rev-vdW-DF2, so their agreement shows little, and RPBE has no dispersion, so it binds large fragments too weakly. A star marks what is adsorbed. Each fragment is alone in its cell on a clean face, where a film that grows is crowded and rough. Energies are electronic, with no zero-point energy unless they say so. The slab is Ti54Si36, with its lowest 48 atoms held, in a cell of 1.44 nm² by 27.5 Å, with a dipole correction. Its k-mesh is 2×2 shifted for structures and 3×3 shifted for energies, which are extrapolated from a Gaussian smearing of 0.2 eV. Each energy had a search for lower electronic states. rev-vdW-DF2's also tested for a magnet, and the other methods have spin only where it found one. Wavenumbers are with the slab held still, so by the reduced mass the stretch of a bond to one of its atoms is too low, by up to about half where that atom is much the lighter. Reactants and products are each at their lowest found, and apart, from runs that aren't among those timed here. For a metal complex that any cycle doses, a whole silane, H2, O2, O3 and N2O, that is only among the forms in which it lands from the gas. Free molecules and solids were relaxed in rev-vdW-DF2 too, in cells and meshes of their own, and each method has one cutoff for them and the slab. Atoms count as bonded within 1.22 times the sum of their covalent radii plus 0.1 Å, and hollows of different stacking aren't told apart.", "search": "The learned potential PET-MAD began 18 scans and 40 guesses with the bonds half made, and refined the lowest, which it also tried at 24 other places. Another learned potential climbed from 32 copies of the lowest tops. DFT tried 2 of the lowest paths, and a lower one may exist. Moves between sites and conformers are taken to be faster than the step. One calculator jumped between all these structures, which is the likely cause of any warning on its trajectory's energy.", "known_errors": ["Against 15 barriers of small molecules on Ru, Rh, Ir and NiAl, derived from measurements (three are those of functionals that match molecular beams, one of them RPBE), the mean absolute error was 0.41 eV (46% of the mean size) in rev-vdW-DF2, 0.50 (55%) in r²SCAN+rVV10, 0.35 (39%) in optB88-vdW and 0.16 (18%) in RPBE. On average rev-vdW-DF2 put the 7 from the gas 0.56 eV (77%) too low, the 5 splittings on the surface 0.29 eV (31%) too low and the 3 recombinations 0.28 eV (22%) too high. In rev-vdW-DF2, 29 differences between them of over 0.2 eV (0.87 on average) were 58% off, and 86% had the right sign. So rev-vdW-DF2 missed our pass mark (0.2 eV and 25%, with differences under 50% off and 85% right in sign). RPBE met it. Trends between faces are barely tested. No measured case had a halogen, a precursor or a large ligand, or was on Mo or a silicide.", "A random 162 steps were searched again on PET-MAD alone, about three times as hard and from another seed. In rev-vdW-DF2 its top was over 0.1 eV lower (about 14% of a typical barrier) in 24, and that much higher in 11. Only 10 of the lower ones were converged saddles that lead to the products, and those were at most 0.5 eV lower.", "As a test of the program alone, VASP made r²SCAN+rVV10 single points on the same structures for 1099 steps of smaller fragments without spin. Its barriers differed from our DFT code's by a mean 0.004 eV (0.6% of their mean size), and by at most 0.03."], "outcome": "The top is a saddle that was converged on DFT's forces, with a negative curvature along its mode. DFT relaxations from its two sides gave the structures before and after it. Those could stop at 0.05 eV/Å, so either may be a shelf and no true minimum. It's the highest point of a path of several stages, not all of which DFT followed. The reactants are still whole on both sides of this saddle, so it only changes how they're bound. ", "top_above_the_reactants_eV": {"rev-vdW-DF2": 0.19, "r²SCAN+rVV10": 0.21, "optB88-vdW": 0.19, "RPBE": 0.21, "range": "0.02 eV, 10% of their mean size (0.02 eV without RPBE)"}, "top_above_the_free_molecule_eV": {"rev-vdW-DF2": -1.62, "r²SCAN+rVV10": -1.59, "optB88-vdW": -1.65, "RPBE": -0.15, "range": "1.50 eV, 120% of their mean size (0.06 eV without RPBE)", "signs": "agree"}, "reaction_energy_eV": {"rev-vdW-DF2": -3.39, "r²SCAN+rVV10": -3.58, "optB88-vdW": -3.27, "RPBE": -2.98, "range": "0.60 eV, 18% of their mean size (0.31 eV without RPBE)", "signs": "agree"}, "rates": {"about": "By transition-state theory, at kT/h over the highest in free energy of the top and the two sides, with no tunnelling, diffusion or count of equivalent paths. Where two fragments meet, a constant is per site, and is to be multiplied by both coverages. The adsorbate's atoms vibrate harmonically on a rigid slab, with imaginary modes and those under 50 cm⁻¹ raised to that, which understates the entropy of what is loosely bound.", "°C": [200, 300, 400], "forward": {"rev-vdW-DF2_zero_point_change_to_the_top_eV": -0.01, "rev-vdW-DF2_prefactor_over_the_top_at_300_°C_per_s": "3.5e+12", "log10_rate_constant_per_s": {"rev-vdW-DF2": [10.5, 10.9, 11.1], "r²SCAN+rVV10": [10.4, 10.8, 11.0], "optB88-vdW": [10.6, 10.9, 11.2], "RPBE": [10.3, 10.7, 11.0], "range": [0.3, 0.2, 0.2], "range_without_RPBE": [0.2, 0.1, 0.2]}}, "backward": {"rev-vdW-DF2_zero_point_change_to_the_top_eV": 0.0, "rev-vdW-DF2_prefactor_over_the_top_at_300_°C_per_s": "1.3e+13", "log10_rate_constant_per_s": {"rev-vdW-DF2": [-25.2, -18.5, -13.8], "r²SCAN+rVV10": [-27.3, -20.2, -15.3], "optB88-vdW": [-23.8, -17.3, -12.8], "RPBE": [-20.9, -15.0, -10.8], "range": [6.4, 5.2, 4.5], "range_without_RPBE": [3.5, 2.9, 2.5]}}, "from_the_gas": {"about": "Of an ideal gas that is trapped at every collision, and then either leaves or takes this step, on 15 sites a nm².", "collisions_per_site_and_s_at_10_Pa": [3900.0, 3600.0, 3300.0], "log10_chance_per_collision": {"rev-vdW-DF2": [0.0, 0.0, 0.0], "r²SCAN+rVV10": [0.0, 0.0, 0.0], "optB88-vdW": [0.0, 0.0, 0.0], "RPBE": [-3.9, -4.0, -4.0], "range": [3.9, 4.0, 4.0], "range_without_RPBE": [0.0, 0.0, 0.0]}}}, "in_rev-vdW-DF2": {"apart": {"SiI3CH3*": "I to 1 Ti (×3)", "SiI2CH3*": "Si to 3 Ti; I to 1 Ti (×2)", "I*": "I to 3 Ti"}, "along_the_path": {"before": {"eV_against_the_top_on_the_structures_mesh": -0.19, "parting_Si5–I7_Å": 2.52, "bonded": "I to 1 Ti (×3)"}, "top": {"eV_against_the_top_on_the_structures_mesh": 0.0, "parting_Si5–I7_Å": 2.55, "bonded": "I to 1 Ti (×3)"}, "after": {"eV_against_the_top_on_the_structures_mesh": -1.12, "parting_Si5–I7_Å": 3.1, "bonded": "Si to 3 Ti; I to 1 Si and 1 Ti (×3)"}}, "at_the_top": {"bonds_to_the_slab_Å": {"I6–Ti(s)": [2.91], "I7–Ti(s)": [2.91], "I8–Ti(s)": [2.91]}, "own_bonds_Å": {"C1–H2": 1.1, "C1–H3": 1.1, "C1–H4": 1.1, "C1–Si5": 1.89, "Si5–I6": 2.54, "Si5–I7": 2.55, "Si5–I8": 2.55}, "bader_charge_e": -0.3, "bader_charges_e": {"C1": -0.71, "H2": 0.03, "H3": 0.03, "H4": 0.03, "Si5": 1.54, "I6": -0.41, "I7": -0.41, "I8": -0.41}, "work_function_eV": {"clean": 4.54, "with_it": 3.91}, "d_band_centre_of_the_bonded_atoms_when_clean_eV": 0.95, "moment_of_the_cell_μB": {"clean": 2.07, "with_it": 1.47}, "largest_move_of_a_slab_atom_Å": 0.11, "wavenumbers_cm-1": "116i 31 33 34 50 51 76 77 77 145 153 157 194 318 319 660 763 763 1221 1397 1398 2943 3029 3030", "structure_Å": "C1 0.00 0.00 5.23; H2 0.90 -0.52 5.60; H3 -0.90 -0.52 5.60; H4 0.00 1.03 5.60; Si5 0.00 0.00 3.34; I6 -2.14 1.25 2.74; I7 0.00 -2.48 2.75; I8 2.14 1.25 2.74; Ti(s) -1.61 0.93 -0.10; Ti(s) 0.00 -1.85 -0.09; Ti(s) 1.61 0.93 -0.10"}}, "notes": ["SiI3CH3* is taken as it lands from the gas, with no full bond from its Si to the slab. A form with one may be much lower, and may be the one in which it lands on another face."], "doubts": ["Some of these results are doubtful; see the notes after them."], "notes_on_the_results": {"doubts": ["SiI3CH3* has no spin in r²SCAN+rVV10, which would make the slab a stronger magnet. Its energy includes rev-vdW-DF2's change with spin less the clean slab's, of 0.00 eV.", "SiI3CH3* had the program's warning on its electronic state: unconfirmed state.", "SiI2CH3* has no spin in r²SCAN+rVV10, which would make the slab a stronger magnet. Its energy includes rev-vdW-DF2's change with spin less the clean slab's, of -0.01 eV.", "SiI2CH3* had the program's warning on its electronic state: unconfirmed state.", "I* has no spin in r²SCAN+rVV10, which would make the slab a stronger magnet. Its energy includes rev-vdW-DF2's change with spin less the clean slab's, of -0.03 eV.", "I* had the program's warning on its electronic state: unconfirmed state.", "The top has no spin in r²SCAN+rVV10, which would make the slab a stronger magnet. Its energy includes rev-vdW-DF2's change with spin less the clean slab's, of 0.00 eV.", "The top had the program's warning on its electronic state: unconfirmed state.", "On PET-MAD the molecule broke as it landed in 59 of 112 tries, so it probably also has a faster way to split than this one."]}, "run_times": ["a search for a fragment's poses with the learned potential PET-MAD (98 atoms): 1,899 s on 16 vCPUs (Intel Xeon).", "a search for a step's saddles with the learned potential PET-MAD (98 atoms): 2,186 s on 16 vCPUs (AMD EPYC).", "rev-vdW-DF2 search for a saddle and its ends in our DFT code, with the learned potential PET-MAD choosing the steps, 2 runs (98 atoms): 2,305 to 14,220 s each on 16 vCPUs (AMD EPYC, Intel Xeon).", "rev-vdW-DF2 relaxation of a slab in our DFT code (90 atoms): 360 s on 16 vCPUs (AMD EPYC).", "rev-vdW-DF2 single point on a slab in our DFT code, with a search for lower electronic states, 5 runs (90 to 98 atoms): 75 to 3,225 s each on 16 vCPUs (AMD EPYC).", "r²SCAN+rVV10 single point on a slab in our DFT code, with a search for lower electronic states, 2 runs (90 to 98 atoms): 168 to 204 s each on 16 vCPUs (AMD EPYC).", "optB88-vdW single point on a slab in our DFT code, with a search for lower electronic states, 2 runs (90 to 98 atoms): 2,312 to 10,761 s each on 16 vCPUs (Intel Xeon).", "RPBE single point on a slab in our DFT code, with a search for lower electronic states, 2 runs (90 to 98 atoms): 973 to 3,019 s each on 16 vCPUs (AMD EPYC, Intel Xeon).", "searches for saddles and their ends with a learned potential, and not DFT (98 atoms): 36 s on one shared H100.", "rev-vdW-DF2 force constants of an adsorbate by finite differences in our DFT code, 2 runs (98 atoms): 879 to 2,108 s each on 16 vCPUs (AMD EPYC, Intel Xeon)."]}